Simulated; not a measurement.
{"formula": "Cs3Cd2InBr8", "space_group": "P-3m1", "property": "relaxed structure and formation energy", "method": {"name": "r²SCAN+rVV10", "program": "dft"}, "notes": ["A learned potential took the relaxation's first steps, and DFT finished it. No distortion of lower symmetry was looked for, except any that an order of spins or orbitals brings, so the crystal may be unstable against one.", "The hull is built from a list of measured and predicted phases of these elements, in the same method. Most of those were relaxed by a learned potential and then loosely by DFT, which in a few left the potential's cell as it was.", "A label such as Cs1 counts that element's sites, in the structure's order.", "The formation energy is relative to bcc Cs, hcp Cd, fcc In and solid Br₂.", "Our list of phases has no other structure of this formula, so none was compared.", "The gap of a halide in r²SCAN+rVV10 is typically 25 to 35% too narrow, by our tests."], "values": {"formation_energy_eV_per_atom": -1.395, "energy_above_hull_meV_per_atom": 79, "cohesive_energy_eV_per_atom": 2.79, "band_gap_eV": 2.29, "gap_is_direct": false, "least_direct_gap_eV": 2.75, "density_g_per_cm3": 4.1, "volume_Å3_per_atom": 39.85, "magnetic_order": "none", "dimensions_of_bonding": 3, "is_polar": false, "nearest_neighbours_Å": {"Cd–Br": 2.52, "In–Br": 3.07, "Cs–Br": 3.44}, "neighbours": {"Cs1": "6 Br at 3.83 Å", "Cs2": "10 Br (1 at 3.44, 3 at 3.86 and 6 at 4.08 Å)", "Cd": "4 Br (1 at 2.52 and 3 at 2.62 Å) [CdBr₄ tetrahedron, angles 99 to 119°]", "In": "6 Br at 3.07 Å [InBr₆ octahedron, angles 79 to 101°]", "Br1": "1 Cd at 2.52 Å and 1 Cs at 3.44 Å", "Br2": "1 Cd at 2.62 Å, 1 In at 3.07 Å (Cd–Br–In 166°) and 4 Cs (1 at 3.83, 1 at 3.86 and 2 at 4.08 Å)"}, "lowest_mixture_of_other_formulas": [{"formula": "CsCdBr3", "space_group": "P6_3/mmc", "share_of_atoms": 0.714, "formation_energy_eV_per_atom": -1.498, "structure_is_from": "the Materials Project"}, {"formula": "Cs3InBr6", "space_group": "P4_2/m", "share_of_atoms": 0.238, "formation_energy_eV_per_atom": -1.702, "structure_is_by_analogy": true}, {"formula": "In", "share_of_atoms": 0.048}], "energy_above_that_mixture_meV_per_atom": 79}, "structure": {"cell": {"a": 7.9, "c": 10.324}, "sites": [["Cs", "1a", 0, 0, 0], ["Cs", "2d", "1/3", "2/3", 0.4001], ["Cd", "2d", "1/3", "2/3", 0.8229], ["In", "1b", 0, 0, 0.5], ["Br", "2d", "1/3", "2/3", 0.0674], ["Br", "6i", 0.1655, 0.8345, 0.7007]], "relaxed_in": "r²SCAN+rVV10", "before_relaxation": {"source": "a calculated one from the Alexandria database", "space_group": "P-3m1", "cell": {"a": 8.313, "c": 10.406}, "sites": [["Cs", "1a", 0, 0, 0], ["Cs", "2d", "1/3", "2/3", 0.3898], ["Cd", "2d", "1/3", "2/3", 0.8089], ["In", "1b", 0, 0, 0.5], ["Br", "2d", "1/3", "2/3", 0.0545], ["Br", "6i", 0.1682, 0.8318, 0.6938]]}}, "notes_on_the_results": {"notes": ["Through its 4 Br, Cd shares corners with 3 In. Through its 6 Br, In shares corners with 6 Cd. That count leaves out Cs.", "No moments survive from a start with parallel spins.", "The band gap is indirect, from K to A. The least direct gap lies at M."], "on_the_method": {"known_error": "On compounds with a large volume per atom in our tests, it missed measured formation enthalpies by 0.06 eV per atom and volumes by 1.7% on average. Its competing phases and elements may have used any of our builds. Put on one zero, their energies agreed within 0.13 meV per atom in nine of ten, but about one magnetic run in fifty ended in another state."}}, "run_times": {"relaxation_and_ground_state": ["The learned potential PET-MAD, first guess at the structure, which DFT may not use (14 atoms): 11 s on 4 vCPUs (AMD EPYC).", "r²SCAN+rVV10 single point (14 atoms, 18 k-points, spin-polarised): 23 s on 4 vCPUs (Intel Xeon).", "r²SCAN+rVV10 relaxation (14 atoms, 18 k-points, 6 steps): 32 s on 4 vCPUs (Intel Xeon).", "r²SCAN+rVV10 relaxation (14 atoms, 100 k-points, 2 steps): 10 s on 16 vCPUs (Intel Xeon).", "r²SCAN+rVV10 single point with band energies, 2 runs (14 atoms, 18 k-points): 12 s (bands at 30 k-points) and 12 s (bands at 26 k-points) on 16 vCPUs (Intel Xeon).", "Together these used 13 vCPU-minutes."]}}